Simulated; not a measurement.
{"formula": "MgNi2Fe3Sb(PO4)6", "space_group": "P1", "property": "electric field gradients and quadrupole couplings", "method": {"name": "r²SCAN+U (U = 2.4 eV on Ni and 2.5 eV on Fe)", "program": "our DFT code", "known_error": "In our tests on 74 crystals, none a known magnet or with a U, 83 quadrupole couplings lay typically 10% from the measured ones, but small ones can be far off, and in four salts with nearly degenerate d orbitals Fe's Mössbauer splittings were mostly 1.6 to 3 times too large."}, "notes": ["The gradients are for atoms at rest. Vzz is the tensor's principal value of largest size. A coupling is the size of eQVzz/h, for the isotope's tabulated quadrupole moment Q (Stone, IAEA, INDC(NDS)-0833, 2021). A site's number counts its element's sites in the structure's order.", "Spin–orbit coupling is left out, which can move the gradients at and beside Sb. In our tests it moved some heavy elements' by next to nothing, and Bi's in Bi₂Se₃ by over half.", "The gradients are those of the magnetic state, whose order, uneven filling of the orbitals or slight distortion can give a site a gradient or an asymmetry that the structure's symmetry forbids. Where it makes a site's atoms differ, the largest is given. An NQR line leaves out the hyperfine field of that order, which would split it.", "The remaining notes are on the crystal's structure and ground state.", "In our tests on oxides, the gap in r²SCAN with a U missed measured ones by 0.5 eV on average, and was about as often too wide as too narrow.", "r²SCAN+U can choose the wrong magnetic order, or give one to a crystal that really has none."], "caution": "Some of these results are doubtful; see the notes after them.", "structure": {"cell": {"a": 8.362, "b": 8.495, "c": 8.536, "alpha": 61.89, "beta": 61.95, "gamma": 62.15}, "sites": [["Mg", "1a", -0.0002, -0.0014, 0.0019], ["Ni", "1a", 0.2689, 0.8608, 0.6383], ["Ni", "1a", 0.7464, 0.3703, 0.1421], ["Fe", "1a", 0.4093, 0.0125, 0.7813], ["Fe", "1a", 0.5955, 0.2231, 0.9894], ["Fe", "1a", 0.9019, 0.4961, 0.2855], ["Sb", "1a", 0.1113, 0.7118, 0.5035], ["P", "1a", 0.0004, 0.313, 0.6865], ["P", "1a", 0.1881, 0.1062, 0.1868], ["P", "1a", 0.2979, 0.5992, 0.0984], ["P", "1a", 0.5094, 0.4085, 0.5813], ["P", "1a", 0.715, 0.8998, 0.3906], ["P", "1a", 0.8152, 0.8061, 0.8976], ["O", "1a", 0.0149, 0.7868, 0.7289], ["O", "1a", 0.0692, 0.4701, 0.6545], ["O", "1a", 0.1519, 0.1134, 0.7088], ["O", "1a", 0.1605, 0.5016, 0.1517], ["O", "1a", 0.1819, 0.9458, 0.3874], ["O", "1a", 0.1927, 0.0367, 0.049], ["O", "1a", 0.2374, 0.6754, 0.2608], ["O", "1a", 0.27, 0.7747, 0.9218], ["O", "1a", 0.3472, 0.6142, 0.5654], ["O", "1a", 0.3638, 0.1502, 0.1323], ["O", "1a", 0.4286, 0.2671, 0.6143], ["O", "1a", 0.503, 0.4703, 0.0732], ["O", "1a", 0.516, 0.9174, 0.5341], ["O", "1a", 0.5736, 0.38, 0.7315], ["O", "1a", 0.6481, 0.865, 0.8393], ["O", "1a", 0.6577, 0.4378, 0.3821], ["O", "1a", 0.7357, 0.0841, 0.2262], ["O", "1a", 0.7887, 0.7436, 0.3117], ["O", "1a", 0.8157, 0.9518, 0.9533], ["O", "1a", 0.834, 0.6087, 0.0444], ["O", "1a", 0.8558, 0.2886, 0.8882], ["O", "1a", 0.8565, 0.8539, 0.4891], ["O", "1a", 0.933, 0.3628, 0.5307], ["O", "1a", 0.9947, 0.2618, 0.2176]], "relaxed_in": "r²SCAN+U (U = 2.4 eV on Ni and 2.5 eV on Fe)", "starting_structure": "a calculated one from the Materials Project"}, "values": {"sites": {"Mg": {"Vzz_1e21_V_per_m2": -2.39, "asymmetry": 0.66, "isotope": "25Mg", "quadrupole_coupling_size_MHz": 11.5, "highest_NQR_line_MHz": 3.23}, "Ni1": {"Vzz_1e21_V_per_m2": -3.64, "asymmetry": 0.56, "isotope": "61Ni", "quadrupole_coupling_size_MHz": 14.3, "highest_NQR_line_MHz": 7.5}, "Ni2": {"Vzz_1e21_V_per_m2": -2.74, "asymmetry": 0.33, "isotope": "61Ni", "quadrupole_coupling_size_MHz": 10.7, "highest_NQR_line_MHz": 5.46}, "Fe1": {"Vzz_1e21_V_per_m2": 16.1, "asymmetry": 0.55}, "Fe2": {"Vzz_1e21_V_per_m2": 16.8, "asymmetry": 0.32}, "Fe3": {"Vzz_1e21_V_per_m2": -1.55, "asymmetry": 0.2}, "Sb": {"Vzz_1e21_V_per_m2": -4.14, "asymmetry": 0.38, "Vzz_axis": "towards a neighbouring O", "isotope": "121Sb", "quadrupole_coupling_size_MHz": 54.4, "highest_NQR_line_MHz": 15.9}, "P1": {"Vzz_1e21_V_per_m2": -3.45, "asymmetry": 0.67}, "P2": {"Vzz_1e21_V_per_m2": 4.0, "asymmetry": 0.8}, "P3": {"Vzz_1e21_V_per_m2": 4.32, "asymmetry": 0.75}, "P4": {"Vzz_1e21_V_per_m2": 5.38, "asymmetry": 0.61}, "P5": {"Vzz_1e21_V_per_m2": 3.38, "asymmetry": 0.21}, "P6": {"Vzz_1e21_V_per_m2": 4.45, "asymmetry": 0.38}, "O1": {"Vzz_1e21_V_per_m2": -11.7, "asymmetry": 0.84, "isotope": "17O", "quadrupole_coupling_size_MHz": 7.23, "highest_NQR_line_MHz": 1.96}, "O2": {"Vzz_1e21_V_per_m2": 14.5, "asymmetry": 0.19, "isotope": "17O", "quadrupole_coupling_size_MHz": 8.96, "highest_NQR_line_MHz": 2.67}, "O3": {"Vzz_1e21_V_per_m2": 10.1, "asymmetry": 0.3, "isotope": "17O", "quadrupole_coupling_size_MHz": 6.26, "highest_NQR_line_MHz": 1.85}, "O4": {"Vzz_1e21_V_per_m2": 9.77, "asymmetry": 0.16, "isotope": "17O", "quadrupole_coupling_size_MHz": 6.05, "highest_NQR_line_MHz": 1.8}, "O5": {"Vzz_1e21_V_per_m2": -11.7, "asymmetry": 0.87, "isotope": "17O", "quadrupole_coupling_size_MHz": 7.26, "highest_NQR_line_MHz": 1.96}, "O6": {"Vzz_1e21_V_per_m2": 8.77, "asymmetry": 0.59, "isotope": "17O", "quadrupole_coupling_size_MHz": 5.43, "highest_NQR_line_MHz": 1.54}, "O7": {"Vzz_1e21_V_per_m2": 15.1, "asymmetry": 0.05, "isotope": "17O", "quadrupole_coupling_size_MHz": 9.38, "highest_NQR_line_MHz": 2.81}, "O8": {"Vzz_1e21_V_per_m2": 9.8, "asymmetry": 0.21, "isotope": "17O", "quadrupole_coupling_size_MHz": 6.06, "highest_NQR_line_MHz": 1.8}, "O9": {"Vzz_1e21_V_per_m2": -12.2, "asymmetry": 0.73, "isotope": "17O", "quadrupole_coupling_size_MHz": 7.55, "highest_NQR_line_MHz": 2.09}, "O10": {"Vzz_1e21_V_per_m2": 10.3, "asymmetry": 0.1, "isotope": "17O", "quadrupole_coupling_size_MHz": 6.38, "highest_NQR_line_MHz": 1.91}, "O11": {"Vzz_1e21_V_per_m2": 9.22, "asymmetry": 0.25, "isotope": "17O", "quadrupole_coupling_size_MHz": 5.71, "highest_NQR_line_MHz": 1.69}, "O12": {"Vzz_1e21_V_per_m2": 10.0, "asymmetry": 0.5, "isotope": "17O", "quadrupole_coupling_size_MHz": 6.22, "highest_NQR_line_MHz": 1.79}, "O13": {"Vzz_1e21_V_per_m2": 10.6, "asymmetry": 0.46, "isotope": "17O", "quadrupole_coupling_size_MHz": 6.56, "highest_NQR_line_MHz": 1.89}, "O14": {"Vzz_1e21_V_per_m2": 9.51, "asymmetry": 0.15, "isotope": "17O", "quadrupole_coupling_size_MHz": 5.89, "highest_NQR_line_MHz": 1.76}, "O15": {"Vzz_1e21_V_per_m2": 10.1, "asymmetry": 0.11, "isotope": "17O", "quadrupole_coupling_size_MHz": 6.27, "highest_NQR_line_MHz": 1.88}, "O16": {"Vzz_1e21_V_per_m2": 9.54, "asymmetry": 0.75, "isotope": "17O", "quadrupole_coupling_size_MHz": 5.9, "highest_NQR_line_MHz": 1.63}, "O17": {"Vzz_1e21_V_per_m2": 9.24, "asymmetry": 0.13, "isotope": "17O", "quadrupole_coupling_size_MHz": 5.72, "highest_NQR_line_MHz": 1.71}, "O18": {"Vzz_1e21_V_per_m2": 10.2, "asymmetry": 0.18, "isotope": "17O", "quadrupole_coupling_size_MHz": 6.29, "highest_NQR_line_MHz": 1.87}, "O19": {"Vzz_1e21_V_per_m2": 9.18, "asymmetry": 0.53, "isotope": "17O", "quadrupole_coupling_size_MHz": 5.69, "highest_NQR_line_MHz": 1.63}, "O20": {"Vzz_1e21_V_per_m2": 9.75, "asymmetry": 0.71, "isotope": "17O", "quadrupole_coupling_size_MHz": 6.04, "highest_NQR_line_MHz": 1.67}, "O21": {"Vzz_1e21_V_per_m2": 9.45, "asymmetry": 0.34, "isotope": "17O", "quadrupole_coupling_size_MHz": 5.85, "highest_NQR_line_MHz": 1.72}, "O22": {"Vzz_1e21_V_per_m2": 14.1, "asymmetry": 0.24, "isotope": "17O", "quadrupole_coupling_size_MHz": 8.72, "highest_NQR_line_MHz": 2.58}, "O23": {"Vzz_1e21_V_per_m2": 10.3, "asymmetry": 0.09, "isotope": "17O", "quadrupole_coupling_size_MHz": 6.36, "highest_NQR_line_MHz": 1.91}, "O24": {"Vzz_1e21_V_per_m2": 9.75, "asymmetry": 0.63, "isotope": "17O", "quadrupole_coupling_size_MHz": 6.03, "highest_NQR_line_MHz": 1.7}}}, "ground_state": {"method": "r²SCAN+U", "program": "our DFT code", "energy_above_hull_meV_per_atom": 76, "magnetic_order": "ferrimagnetic", "kind_of_order_is_decided_in_this_method": false}, "notes_on_the_results": {"notes": ["By Löwdin's projections, Sb's p orbital along the axis of Vzz holds 0.56 electrons, and the two across it 0.56 each on average. These counts move charge from anions to cations, so they compare only between sites with like neighbours, and to about 0.03 electron. In our tests an imbalance of under 0.2 electron followed the gradient poorly.", "The gradient at Ni1 and Ni2 is less sure than the known error says. In our repeats of gradients over 0.3 × 10²¹ V/m² that passed our other checks, our DFT code's and VASP's sizes differed by over a quarter at 17 of 48 sites of Ni and 12 of 44 of Ir, against 4% of all others.", "Where the asymmetry is near 1, Vzz's sign and axis say little.", "The remaining notes are on the crystal's structure and ground state.", "The magnetic order is undecided, since the lowest states are too close to rank with confidence.", "The electrons with a U may settle in several states, and this is the lowest that a search found in this cell."]}, "run_times": {"this_property": ["Our DFT code, r²SCAN+U single point with electric field gradients (37 atoms, 90 k-points, spin-polarised): 3.9 min on 16 vCPUs (AMD EPYC).", "Our DFT code, r²SCAN+U single point (37 atoms, 90 k-points, spin-polarised): 3.7 min on 16 vCPUs (AMD EPYC).", "Together these used 2.0 vCPU-hours."]}}